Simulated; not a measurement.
{"formula": "Li2In2GeSe6", "space_group": "Cc", "property": "relaxed structure and ground state", "method": {"name": "HSEsol", "program": "dft", "in_general": "The crystal is relaxed with density functional theory in a plane-wave PAW code, using HSEsol, a hybrid of PBEsol with a quarter of exact exchange at short range, with spin. DFT starts from a learned potential's guess (PET-MAD or PET-OMat) where that lies near the starting structure, and from the starting structure too where the guess goes far. A few collinear magnetic orders are tried wherever a moment survives, and the relaxation keeps the starting symmetry unless such an order lowers it. All this is at 0 K, for perfectly ordered crystals, without zero-point energy, spin–orbit coupling, a Hubbard U or long-range dispersion forces. Here r²SCAN relaxes each crystal first and searches its magnetic orders. HSEsol then relaxes it again on a coarser k-mesh, and its energy is corrected to the usual mesh by the change that r²SCAN shows between the two. In HSE06, where we tested it, that leaves an error of about 2 meV per atom in an insulator, and up to 20 in a metal. Where both functionals give a crystal no moments and a gap of over 0.15 eV, and r²SCAN shows that the coarser mesh displaces its structure, that is corrected in the same way.", "caveats": ["HSEsol keeps HSE06's screening length, which HSE06's authors chose partly by its agreement with 13 solids' measured band gaps, and this crystal may have been among them."]}, "values": {"volume_Å3_per_atom": 25.5, "density_g_per_cm3": 4.68, "formation_energy_eV_per_atom": -0.807, "band_gap_eV": 2.08, "least_direct_gap_eV": 2.08, "magnetic_order": "none"}, "structure": {"cell": {"a": 12.69, "b": 7.449, "c": 12.626, "beta": 109.91}, "sites": [["Li", "4a", 0, 0.1013, 0], ["Li", "4a", 0.2088, 0.2933, 0.6647], ["In", "4a", 0.0211, 0.4096, 0.3117], ["In", "4a", 0.3447, 0.0705, 0.0072], ["Ge", "4a", 0.2737, 0.2331, 0.2501], ["Se", "4a", 0.0157, 0.2555, 0.493], ["Se", "4a", 0.1968, 0.2615, 0.0561], ["Se", "4a", 0.2018, 0.9777, 0.3045], ["Se", "4a", 0.2269, 0.486, 0.333], ["Se", "4a", 0.396, 0.2252, 0.6214], ["Se", "4a", 0.4674, 0.2487, 0.3042]], "relaxed_in": "HSEsol", "starting_structure": "a measured one from the Crystallography Open Database", "before_relaxation": {"space_group": "Cc", "cell": {"a": 12.723, "b": 7.453, "c": 12.67, "beta": 109.83}, "sites": [["Li", "4a", 0, 0.099, 0], ["Li", "4a", 0.2073, 0.306, 0.6514], ["In", "4a", 0.0189, 0.4084, 0.3067], ["In", "4a", 0.3421, 0.0711, 0.0029], ["Ge", "4a", 0.2721, 0.2323, 0.2472], ["Se", "4a", 0.0131, 0.2558, 0.4877], ["Se", "4a", 0.1963, 0.264, 0.0536], ["Se", "4a", 0.1995, 0.9772, 0.3009], ["Se", "4a", 0.2247, 0.4853, 0.3295], ["Se", "4a", 0.3947, 0.2253, 0.6164], ["Se", "4a", 0.4654, 0.248, 0.299]]}}, "measured": ["Measured at an unlisted temperature: a = 12.723 Å, b = 7.453 Å, c = 12.670 Å and β = 109.83° (Yin et al., Inorganic Chemistry, 2012; COD 4329226). The relaxed volume is 0.7% smaller. In the measured cell, the relaxed fractional coordinates put every atom within 0.15 Å of its measured place."], "notes_on_the_results": {"notes": ["Relaxed Li₂In₂GeSe₆: space group Cc, 22 atoms in the primitive cell, 25.50 Å³ per atom, 4.68 g/cm³", "Neighbours: Li1 and Li2 have 4 Se at 2.61 to 2.70 Å [LiSe₄, with angles of 84 to 124°]. In1 and In2 have 4 Se at 2.58 to 2.61 Å [InSe₄, with angles of 90 to 117°]. Ge has 4 Se (1 at 2.31, 2 at 2.32 and 1 at 2.33 Å) [GeSe₄ tetrahedron, angles 104 to 116°]. Se1 and Se5 have 2 In at 2.58 to 2.59 Å and 2 Li at 2.66 to 2.68 Å. Se2, Se3, Se4 and Se6 have 1 Ge at 2.31 to 2.33 Å, 1 In at 2.59 to 2.61 Å and 1 Li at 2.61 to 2.70 Å. The shortest Li–Ge distance is 3.68 Å, In–Ge 3.68 Å and In–In 3.86 Å.", "DFT ends in this structure both from the starting structure and from a learned potential's guess. Those two relaxations were in r²SCAN, from whose result HSEsol went on.", "Formation energy: −0.807 eV per atom, from bcc Li (space group Im-3m), tetragonal In (space group I4/mmm), Ge (space group Fd-3m) and trigonal Se (space group P3_121).", "Magnetism: no moments.", "r²SCAN had relaxed the crystal to 26.52 Å³ per atom.", "Band gap (HSEsol): 2.08 eV, direct, at Γ. On this structure r²SCAN's gap is 1.66 eV, and direct."]}, "run_times": {"this_calculation": ["The learned potential PET-MAD, first guess at the structure, which DFT may not use (22 atoms): 12 s on 4 vCPUs (AMD EPYC).", "r²SCAN single point, 3 runs (22 atoms): from 18 s (15 k-points) to 63 s (18 k-points, spin-polarised) on 4 vCPUs, summing to 2.3 min.", "r²SCAN single point, 2 runs (22 atoms): 12 s (64 k-points) and 25 s (75 k-points) on 16 vCPUs.", "r²SCAN relaxation, 2 runs (22 atoms, 5 steps): 12 s (18 k-points) and 20 s (15 k-points) on 16 vCPUs.", "HSEsol relaxation (22 atoms, 15 k-points, 5 steps): 15 min on 16 vCPUs (AMD EPYC).", "r²SCAN single point with band energies (22 atoms, 18 k-points, bands at 54 k-points): 24 s on 16 vCPUs (AMD EPYC).", "r²SCAN single point with band energies (22 atoms, 18 k-points, bands at 5 k-points): 25 s on 4 vCPUs (AMD EPYC).", "HSEsol single point with band energies (22 atoms, 18 k-points, bands at 1 k-point): 2.5 min on 32 vCPUs (Intel Xeon).", "Together these used 6.0 vCPU-hours."]}}